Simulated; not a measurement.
{"formula": "La2ScAlO6", "space_group": "P2_1/c", "property": "phonon spectrum", "method": {"name": "harmonic phonons by finite displacements in r²SCAN", "program": "The DFT code for the forces and phonopy 4.13 for the interpolation, with our own scripts for the force constants and sums", "known_error": "In our tests of r²SCAN on insulators without moments, the highest optical frequency at Γ, without any longitudinal shift, was typically 1.3% from the measured one (91 crystals) and the entropy at 298 K 1.2% (62), with nine in ten within about 6 and 4%, but one soft polar mode was 30% too low."}, "notes": ["The force constants are from frozen waves at 8 distinct wavevectors, on a superlattice that is at least 11 Å across.", "The LO–TO splitting is from Born charges and ε∞ found by perturbation theory with r²SCAN.", "The sums over the modes are given whether or not the crystal survives to each temperature, and leave out anharmonicity and thermal expansion.", "An instability between the calculated wavevectors could be missed, as could a weak one to a uniform strain.", "The Debye temperature is that of a Debye spectrum with the same mean frequency, and can lie far from the usual one, which rests on the sound waves.", "The dispersion's lines are in the reciprocal axes of the conventional cell, and run from Γ up to the wave that doubles the primitive cell. A point with * is interpolated, which is least sure for the lowest branches, and can make a real mode imaginary. At ζ = 0 the longitudinal modes have their shift for that direction.", "Wavevectors q are in the reciprocal axes of the conventional cell.", "The remaining notes are on the crystal's structure and ground state.", "The gap in r²SCAN is typically 20 to 30% too narrow, by our tests."], "structure": {"cell": {"a": 5.555, "b": 5.548, "c": 9.593, "beta": 125.12}, "sites": [["La", "4e", 0.257, 0.0227, 0.7509], ["Sc", "2a", 0, 0, 0], ["Al", "2d", 0.5, 0, 0.5], ["O", "4e", 0.1869, 0.0118, 0.2605], ["O", "4e", 0.2743, 0.7136, 0.0391], ["O", "4e", 0.3273, 0.2322, 0.0394]], "relaxed_in": "r²SCAN", "starting_structure": "a calculated one from the Alexandria database"}, "values": {"has_imaginary_modes": false, "highest_frequency_cm-1": 720, "optical_frequencies_at_gamma_cm-1": [71, 88, 107, 109, 113, 122, 128, 129, 137, 149, 155, 167, 173, 175, 180, 203, 205, 262, 263, 266, 277, 284, 293, 316, 320, 323, 332, 335, 341, 344, 352, 354, 360, 376, 392, 429, 438, 442, 451, 451, 452, 483, 488, 488, 489, 494, 517, 525, 564, 570, 570, 580, 595, 596, 635, 698, 720], "frequencies_at_zone_boundary_cm-1": {"q = (0, 0, 1/2)": [61, 61, 76, 76, 114, 114, 120, 120, 121, 121, 125, 125, 154, 154, 181, 181, 188, 188, 195, 195, 255, 255, 279, 279, 298, 298, 312, 312, 337, 337, 342, 342, 349, 349, 362, 362, 402, 402, 414, 414, 469, 469, 477, 477, 488, 488, 493, 493, 494, 494, 563, 563, 568, 568, 587, 587, 667, 667, 713, 713], "q = (1/2, 0, 0)": [80, 87, 95, 95, 105, 107, 109, 112, 113, 117, 121, 131, 162, 175, 184, 186, 196, 206, 224, 236, 238, 244, 253, 272, 298, 305, 308, 320, 323, 331, 339, 348, 349, 351, 378, 379, 383, 401, 407, 418, 443, 444, 455, 461, 478, 485, 486, 494, 529, 531, 559, 564, 566, 569, 570, 577, 702, 706, 706, 708], "q = (1/2, 1/2, 1/2)": [81, 81, 88, 88, 103, 103, 107, 107, 111, 111, 141, 141, 196, 196, 208, 208, 209, 209, 274, 274, 274, 274, 281, 281, 283, 283, 310, 310, 318, 318, 335, 335, 354, 354, 361, 361, 368, 368, 378, 378, 472, 472, 483, 483, 486, 486, 511, 511, 541, 541, 565, 565, 574, 574, 605, 605, 646, 646, 691, 691], "q = (1/2, 0, 1/2)": [83, 83, 88, 88, 102, 102, 112, 112, 123, 123, 133, 133, 169, 169, 190, 190, 202, 202, 225, 225, 239, 239, 274, 274, 293, 293, 300, 300, 329, 329, 339, 339, 345, 345, 377, 377, 401, 401, 424, 424, 436, 436, 454, 454, 487, 487, 500, 500, 526, 526, 565, 565, 572, 572, 576, 576, 697, 697, 703, 703], "q = (0, 1/2, 1/2)": [84, 84, 96, 96, 102, 102, 111, 111, 118, 118, 134, 134, 178, 178, 199, 199, 203, 203, 224, 224, 273, 273, 296, 296, 308, 308, 321, 321, 328, 328, 338, 338, 348, 348, 373, 373, 397, 397, 418, 418, 446, 446, 459, 459, 482, 482, 496, 496, 508, 508, 547, 547, 565, 565, 579, 579, 700, 700, 703, 703], "q = (0, 1/2, 0)": [86, 86, 92, 92, 104, 104, 121, 121, 125, 125, 131, 131, 189, 189, 198, 198, 214, 214, 220, 220, 254, 254, 279, 279, 314, 314, 316, 316, 329, 329, 342, 342, 355, 355, 361, 361, 409, 409, 417, 417, 438, 438, 453, 453, 496, 496, 499, 499, 514, 514, 554, 554, 564, 564, 580, 580, 691, 691, 700, 700], "q = (1/2, 1/2, 0)": [87, 87, 91, 91, 101, 101, 107, 107, 122, 122, 141, 141, 197, 197, 221, 221, 240, 240, 246, 246, 250, 250, 265, 265, 296, 296, 303, 303, 311, 311, 335, 335, 359, 359, 370, 370, 381, 381, 423, 423, 432, 432, 457, 457, 488, 488, 532, 532, 547, 547, 550, 550, 575, 575, 589, 589, 672, 672, 687, 687]}, "dispersion_cm-1": {"(ζ, 0, 0)": {"ζ = 0": [0, 0, 0, 71, 88, 107, 109, 113, 122, 128, 129, 137, 149, 155, 171, 173, 175, 203, 204, 237, 263, 265, 266, 277, 284, 293, 316, 323, 324, 332, 339, 341, 344, 352, 360, 376, 392, 412, 429, 442, 448, 451, 452, 483, 488, 488, 489, 495, 517, 525, 551, 564, 570, 578, 580, 596, 635, 694, 698, 720], "ζ = 1/4*": [64, 65, 79, 89, 100, 106, 112, 115, 125, 126, 131, 138, 154, 168, 170, 176, 185, 207, 213, 235, 237, 251, 265, 272, 283, 294, 314, 321, 321, 334, 339, 341, 346, 365, 368, 382, 395, 407, 415, 424, 444, 450, 451, 475, 486, 488, 490, 500, 500, 534, 560, 564, 570, 570, 571, 581, 676, 695, 702, 718], "ζ = 1/2": [80, 87, 95, 95, 105, 107, 109, 112, 113, 117, 121, 131, 162, 175, 184, 186, 196, 206, 224, 236, 238, 244, 253, 272, 298, 305, 308, 320, 323, 331, 339, 348, 349, 351, 378, 379, 383, 401, 407, 418, 443, 444, 455, 461, 478, 485, 486, 494, 529, 531, 559, 564, 566, 569, 570, 577, 702, 706, 706, 708]}, "(0, ζ, 0)": {"ζ = 0": [0, 0, 0, 71, 88, 107, 109, 113, 124, 128, 129, 137, 149, 167, 173, 175, 180, 203, 205, 229, 262, 264, 266, 277, 284, 293, 320, 320, 323, 334, 335, 344, 352, 354, 358, 376, 392, 413, 429, 438, 442, 451, 451, 483, 486, 488, 489, 495, 517, 525, 531, 564, 570, 580, 595, 596, 635, 686, 698, 720], "ζ = 1/4*": [55, 58, 72, 92, 102, 107, 113, 120, 124, 130, 133, 140, 165, 168, 178, 181, 194, 210, 229, 238, 250, 264, 265, 278, 295, 297, 305, 319, 326, 327, 337, 351, 357, 364, 368, 376, 392, 399, 423, 437, 442, 447, 451, 472, 476, 486, 494, 496, 522, 527, 541, 553, 567, 577, 582, 589, 663, 687, 696, 717], "ζ = 1/2": [86, 86, 92, 92, 104, 104, 121, 121, 125, 125, 131, 131, 189, 189, 198, 198, 214, 214, 220, 220, 254, 254, 279, 279, 314, 314, 316, 316, 329, 329, 342, 342, 355, 355, 361, 361, 409, 409, 417, 417, 438, 438, 453, 453, 496, 496, 499, 499, 514, 514, 554, 554, 564, 564, 580, 580, 691, 691, 700, 700]}, "(0, 0, ζ)": {"ζ = 0": [0, 0, 0, 71, 88, 107, 109, 113, 122, 128, 129, 137, 149, 155, 173, 175, 180, 202, 203, 232, 263, 264, 266, 277, 284, 293, 316, 320, 323, 332, 341, 343, 352, 353, 360, 376, 391, 406, 429, 442, 449, 451, 452, 483, 486, 488, 489, 495, 517, 525, 536, 564, 570, 580, 595, 596, 635, 680, 698, 720], "ζ = 1/4*": [40, 42, 66, 74, 92, 103, 113, 116, 125, 126, 129, 131, 156, 161, 167, 172, 183, 197, 200, 230, 241, 265, 280, 283, 288, 299, 307, 319, 319, 337, 339, 344, 351, 355, 356, 389, 391, 392, 420, 433, 458, 460, 464, 482, 484, 486, 490, 494, 508, 514, 544, 565, 569, 582, 585, 592, 649, 678, 704, 719], "ζ = 1/2": [61, 61, 76, 76, 114, 114, 120, 120, 121, 121, 125, 125, 154, 154, 181, 181, 188, 188, 195, 195, 255, 255, 279, 279, 298, 298, 312, 312, 337, 337, 342, 342, 349, 349, 362, 362, 402, 402, 414, 414, 469, 469, 477, 477, 488, 488, 493, 493, 494, 494, 563, 563, 568, 568, 587, 587, 667, 667, 713, 713]}}, "density_of_states": {"bin_width_cm-1": 40, "percent_of_modes": [0, 2, 12, 6, 6, 7, 6, 8, 9, 6, 5, 5, 7, 5, 8, 0, 1, 5]}, "mean_frequency_cm-1": 343, "mean_frequency_by_element_cm-1": {"La": 129, "Sc": 320, "Al": 410, "O": 407}, "debye_temperature_of_the_mean_frequency_K": 658, "widest_gap_cm-1": 30, "branch_groups": [{"branches": 56, "range_cm-1": [0, 605], "kinetic_energy_percent": {"O": 58, "La": 21, "Sc": 10, "Al": 10}}, {"branches": 4, "range_cm-1": [635, 720], "kinetic_energy_percent": {"O": 91}}], "zero_point_energy_meV_per_atom": 63.8, "vibrational_free_energy_meV_per_atom": {"50 K": 64, "100 K": 62, "200 K": 53, "298 K": 36, "600 K": -51, "1000 K": -223}, "vibrational_entropy_J_per_K_mol_atoms": {"50 K": 1.2, "100 K": 4.8, "200 K": 12.8, "298 K": 19.8, "600 K": 34.9, "1000 K": 47.1}, "isochoric_heat_capacity_J_per_K_mol_atoms": {"50 K": 2.9, "100 K": 7.8, "200 K": 15.5, "298 K": 19.4, "600 K": 23.3, "1000 K": 24.3}, "isochoric_specific_heat_at_298_K_J_per_g_K": 0.436, "mean_on_site_force_constant_N_per_m": {"La": 183, "Sc": 307, "Al": 290, "O": 181}, "rms_displacement_along_one_axis_at_298_K_Å": {"La": 0.07, "Sc": 0.059, "Al": 0.058, "O": 0.08}, "rms_displacement_along_one_axis_at_0_K_Å": {"La": 0.033, "Sc": 0.037, "Al": 0.042, "O": 0.057}, "rms_displacement_by_axis_at_298_K_Å": {"La": {"a": 0.068, "b": 0.073, "c": 0.068}, "Sc": {"a": 0.058, "b": 0.059, "c": 0.059}, "Al": {"a": 0.058, "b": 0.058, "c": 0.058}, "O": {"a": 0.078, "b": 0.083, "c": 0.079}}}, "ground_state": {"method": "r²SCAN", "program": "dft", "energy_above_hull_meV_per_atom": 17, "magnetic_order": "none"}, "notes_on_the_results": {"notes": ["The optical frequencies at Γ are without the shift of the longitudinal modes, which takes none above the highest.", "The zone's boundary is listed only where a wave doubles the cell. The softest mode there has 77% of its kinetic energy on La and 18% on O, and moves the atoms mostly along b."]}, "run_times": {"this_property": ["r²SCAN single point, 37 runs (20 atoms, 32 k-points): 18 to 43 s each on 4 vCPUs (AMD EPYC), summing to 17 min.", "r²SCAN single point, 108 runs (40 atoms, 16 k-points): 10 to 23 s each on 16 vCPUs (AMD EPYC), summing to 26 min.", "r²SCAN DFPT permittivity and Born charges with their ground state (20 atoms, 36 k-points, further k-points of its own for the field's response): 17 s on 16 vCPUs (AMD EPYC).", "phonopy, phonon spectrum and thermal properties from given force constants (20 atoms): 6 s on 4 vCPUs (AMD EPYC).", "phonopy, phonon density of states from given force constants (20 atoms): 3 s on 4 vCPUs (AMD EPYC).", "phonopy, phonon dispersion from given force constants (20 atoms): 2 s on 4 vCPUs (AMD EPYC).", "Together these used 8.3 vCPU-hours."]}}